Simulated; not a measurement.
{"formula": "Rb2IF5", "space_group": "P-1", "property": "relaxed structure and formation energy", "method": {"name": "r²SCAN", "program": "dft", "known_error": "On oxides and halides in our tests, it missed measured formation enthalpies by 0.07 eV per atom and volumes by 1% on average. Its competing phases and elements may have used any of our builds. Put on one zero, their energies agreed within 0.13 meV per atom in nine of ten, but about one magnetic run in fifty ended in another state."}, "notes": ["A learned potential took the relaxation's first steps, and DFT finished it. No distortion of lower symmetry was looked for, except any that an order of spins or orbitals brings, so the crystal may be unstable against one.", "The values with spin–orbit coupling rest on a further run, with no atom moved. All the others leave it out.", "The hull is built from a list of measured and predicted phases of these elements, in the same method. Most of those were relaxed by a learned potential and then loosely by DFT, which in a few left the potential's cell as it was.", "A label such as F1 counts that element's sites, in the structure's order.", "The formation energy is relative to bcc Rb, solid I₂ and F₂ molecules.", "Our list of phases has no other structure of this formula, so none was compared.", "The gap of a halide in r²SCAN is typically 25 to 35% too narrow, by our tests."], "values": {"formation_energy_eV_per_atom": -2.22, "energy_above_hull_meV_per_atom": 67, "cohesive_energy_eV_per_atom": 3.11, "band_gap_eV": 3.64, "gap_is_direct": false, "least_direct_gap_eV": 3.71, "density_g_per_cm3": 3.69, "volume_Å3_per_atom": 22.12, "magnetic_order": "none", "formation_energy_with_spin_orbit_eV_per_atom": -2.22, "band_gap_with_spin_orbit_eV": 3.6, "least_direct_gap_with_spin_orbit_eV": 3.64, "dimensions_of_bonding": 3, "is_polar": false, "nearest_neighbours_Å": {"I–F": 2.03, "Rb–F": 2.68}, "neighbours": {"Rb": "7 F at 2.68 to 3.15 Å", "I": "4 F (2 at 2.03 and 2 at 2.05 Å) [IF₄ square, angles 87 to 93°]", "F1": "4 Rb (2 at 2.68 and 2 at 2.70 Å)", "F2": "1 I at 2.05 Å and 3 Rb (1 at 2.91, 1 at 2.95 and 1 at 3.15 Å)", "F3": "1 I at 2.03 Å and 2 Rb at 2.84 and 2.91 Å"}, "shortest_distances_of_other_pairs_Å": {"Rb–Rb": 3.58}, "lowest_mixture_of_other_formulas": [{"formula": "Rb3IF8", "space_group": "P6_3mc", "share_of_atoms": 0.938, "formation_energy_eV_per_atom": -2.378, "structure_is_by_analogy": true}, {"formula": "RbI3", "space_group": "Pnma", "share_of_atoms": 0.062, "formation_energy_eV_per_atom": -0.909, "structure_is_from": "the Materials Project"}], "energy_above_that_mixture_meV_per_atom": 67}, "structure": {"cell": {"a": 4.013, "b": 6.881, "c": 6.907, "alpha": 108.09, "beta": 92.04, "gamma": 101.15}, "sites": [["Rb", "2i", 0.4485, 0.3243, 0.6463], ["I", "1a", 0, 0, 0], ["F", "1g", 0, 0.5, 0.5], ["F", "2i", 0.1836, 0.9789, 0.2717], ["F", "2i", 0.3168, 0.2821, 0.0446]], "relaxed_in": "r²SCAN", "before_relaxation": {"source": "a calculated one from the Alexandria database", "space_group": "P-1", "cell": {"a": 4.08, "b": 7.027, "c": 7.032, "alpha": 107.19, "beta": 93.5, "gamma": 101.53}, "sites": [["Rb", "2i", 0.455, 0.3276, 0.6479], ["I", "1a", 0, 0, 0], ["F", "1g", 0, 0.5, 0.5], ["F", "2i", 0.1873, 0.9843, 0.273], ["F", "2i", 0.3112, 0.2806, 0.0418]]}}, "notes_on_the_results": {"notes": ["The relaxed crystal is itself among the listed phases, one from Alexandria.", "No moments survive from a start with parallel spins.", "The band gap is indirect, from Γ to a point near k = (0.33, 0.12, 0.29). The least direct gap lies at the zone-boundary point k = (0, 0.5, −0.5). Here k is in the reciprocal axes of the conventional cell."]}, "run_times": {"relaxation_and_ground_state": ["The learned potential PET-MAD, first guess at the structure, which DFT may not use (8 atoms): 15 s on 4 vCPUs (AMD EPYC).", "r²SCAN single point, 3 runs (8 atoms): from 8 s (45 k-points) to 23 s (225 k-points) on 4 vCPUs (Intel Xeon), summing to 44 s.", "r²SCAN relaxation (8 atoms, 60 k-points, 7 steps): 10 s on 16 vCPUs (Intel Xeon).", "r²SCAN single point with band energies (8 atoms, 60 k-points, bands at 185 k-points): 7 s on 16 vCPUs (Intel Xeon).", "r²SCAN single point with band energies, 2 runs (8 atoms, 60 k-points): 10 s (bands at 15 k-points) and 11 s (bands at 29 k-points) on 4 vCPUs (Intel Xeon).", "r²SCAN+SOC single point with band energies (8 atoms, 45 k-points, bands at 15 k-points): 16 s on 16 vCPUs (Intel Xeon).", "Together these used 14 vCPU-minutes."]}}